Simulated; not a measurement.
{"step": "Rh(cod)(Cp)* → Rh(cyclo[CCHCHCHCH])(cod)* + H*", "covered_by": "CO*, 12 in the cell, or 7.6 a nm²", "abbreviations": {"cod": "1,5-cyclooctadiene, C8H12", "Cp": "cyclopentadienyl, C5H5"}, "face": "Rh(111)", "about": "Part of a network of reactions for the thermal atomic layer deposition of Rh on itself. The slab was cut from the crystal at rev-vdW-DF2's lattice (a = 3.811 Å), and is 6.6 Å thick, with its lowest 50% of atoms held. In rev-vdW-DF2's tests of this slab with Cl, CO and an adatom, a finer k-mesh than the energies' moved an energy of adsorption by up to 0.01 eV (0.6%), a wider cell (where the site was the same) by 0.04 eV (2.1%), and more held layers by 0.06 eV (3.0%), where the percentages are of those energies' mean size. The clean slab has no moment in rev-vdW-DF2, but r²SCAN+rVV10 has a magnetic state that is 3 meV an atom lower, which isn't used.", "method": "Plane-wave PAW DFT in our DFT code. rev-vdW-DF2 made the structures and vibrations, from starts that learned potentials proposed, and r²SCAN+rVV10, optB88-vdW and RPBE are single points on those structures. optB88-vdW is close kin to rev-vdW-DF2, so their agreement shows little. RPBE has no dispersion, so it binds large fragments too weakly, to the slab and to each other. A star marks what is adsorbed. Energies are electronic, with no zero-point energy unless they say so. PET-MAD ran with D3 dispersion. The slab is Rh100, with its lowest 50 atoms held, in a cell of 1.57 nm² by 27.5 Å, with a dipole correction. Its k-mesh is 2×2 shifted for structures and 3×3 for energies, which are extrapolated from a Gaussian smearing of 0.2 eV. Each energy had a search for lower electronic states. rev-vdW-DF2's also tested for a magnet, and the other methods have spin only where it found one. In a bond or a structure the slab's atoms are marked (s) and the layer's (l), and z is from the slab's highest atom under the layer alone. Atoms count as bonded within 1.22 times the sum of their covalent radii plus 0.1 Å, and hollows of different stacking aren't told apart. Wavenumbers are with the slab held still, so by the reduced mass the stretch of a bond to one of its atoms is too low, by up to about half where that atom is much the lighter. The layer is held still too, so the stretch of a heavy atom's bond to one of its light atoms can be several times too low. The layer's copies are spectators, and whatever the equation names is added to them. Every structure has that same count, which stay whole on the slab but are arranged anew, and its energy is taken against the layer alone, as its own search arranged it, which needn't be the lowest way. What is added can squeeze the spectators into the rest of a small cell, which can cost more than on a wide face at this coverage. Only a metal atom that is added, bare or in a complex, may bond to spectators, and not if one of its ligands is their like. Any other bond to one counts as another species, and so as another step. Whether such a layer would form, or last at a process's temperature, isn't tested here. Each reactant and product is at its lowest found, in a cell of its own with the whole layer. But Rh(cod)(Cp)* was sought by landing the free molecule, so a lower form may lie behind a barrier. A path may pass through such a form, and the values still count from the given one.", "the_layer_alone_in_rev-vdW-DF2": {"copies_by_their_bonds": {"C to 3 Rh": 9, "C to 1 Rh": 3}}, "search": "The learned potential PET-MAD began 18 scans and 40 guesses with the bonds half made, tried tops in 64 further arrangements of the spectators, and refined the lowest. DFT tried 3 of its lowest paths, and a lower one may exist. Moves between sites, of the spectators too, are taken to be faster than the step.", "known_errors": ["Against 15 barriers of small molecules on Ru, Rh, Ir and NiAl, derived from measurements (three are those of functionals that match molecular beams, one of them RPBE), the mean absolute error was 0.41 eV (46% of the mean size) in rev-vdW-DF2, 0.50 (55%) in r²SCAN+rVV10, 0.35 (39%) in optB88-vdW and 0.16 (18%) in RPBE. On average rev-vdW-DF2 put the 7 from the gas 0.56 eV (77%) too low, the 5 splittings on the surface 0.29 eV (31%) too low and the 3 recombinations 0.28 eV (22%) too high. In rev-vdW-DF2, 29 differences between them of over 0.2 eV (0.87 on average) were 58% off, and 86% had the right sign. So rev-vdW-DF2 missed our pass mark (0.2 eV and 25%, with differences under 50% off and 85% right in sign). RPBE met it. Trends between faces are barely tested. No measured case had a halogen, a precursor or a large ligand, or was on Mo or a silicide.", "In all 26 whole reactions that were checked against tabulated enthalpies (of metal halides, carbonyls and RuO₄), all four methods put the way from the gaseous precursor to the film too far uphill, by a mean 1.6 to 1.9 eV a molecule (47% to 57% of the mean size). Their spread doesn't show this error, and how it's shared among the steps is unknown.", "That check is of clean faces. Among spectators only two values were checked, water's binding among O on Ru and CO's barrier to burning among O on Rh (with 0.44 of a layer, against the measured 0.5), and the mean absolute error was 0.18 eV (20% of the mean size) in rev-vdW-DF2, 0.33 (37%) in r²SCAN+rVV10, 0.18 (21%) in optB88-vdW and 0.27 (30%) in RPBE. These are too few for a pass.", "A lower arrangement may exist. A fragment that is no step's reactant has seldom had such a start.", "Of 161 random states and tops on covered faces, a search twice as long from another seed found one lower by over 0.1 eV for 29 (18%), by 1.12 eV at most, and only a higher one for 25. It found one for 1 of the 2 that had none.", "In 14 random cases with no spin in the narrower cells, VASP's r²SCAN+rVV10 gave the saddles' heights over their two ends within 0.008 eV of this program's on average (1.0% of their mean size), and 0.04 eV at worst."], "outcome": "The top is a saddle that was converged on DFT's forces, with a negative curvature along its mode. DFT relaxations from its two sides gave the structures before and after it. Those could stop at 0.05 eV/Å, so either may be a shelf and no true minimum.", "top_above_the_reactants_eV": {"covered": {"rev-vdW-DF2": 0.94, "r²SCAN+rVV10": 1.0, "optB88-vdW": 0.92, "RPBE": 0.9, "range": "0.10 eV, 11% of their mean size (0.08 eV without RPBE)"}, "clean": {"rev-vdW-DF2": 0.51, "r²SCAN+rVV10": 0.53, "optB88-vdW": 0.46, "RPBE": 0.65}}, "top_above_the_free_molecule_eV": {"covered": {"rev-vdW-DF2": -1.55, "r²SCAN+rVV10": -1.95, "optB88-vdW": -1.55, "RPBE": 1.02, "range": "2.97 eV, 196% of their mean size (0.40 eV without RPBE)", "signs": "differ, but only by RPBE's"}, "clean": {"rev-vdW-DF2": -1.04, "r²SCAN+rVV10": -1.4, "optB88-vdW": -1.05, "RPBE": 0.83}}, "rise_of_the_top_from_the_clean_face_eV": {"rev-vdW-DF2": -0.51, "r²SCAN+rVV10": -0.55, "optB88-vdW": -0.5, "RPBE": 0.19, "range": "0.74 eV, 169% of their mean size (0.05 eV without RPBE)", "signs": "differ, but only by RPBE's"}, "rates": {"about": "By transition-state theory, at kT/h over the highest in free energy of the top and the two sides, with no tunnelling, diffusion or count of equivalent paths. Where two fragments meet, a constant is per site, and is to be multiplied by both coverages. The adsorbate's atoms vibrate harmonically on a rigid slab, with imaginary modes and those under 50 cm⁻¹ raised to that, which understates the entropy of what is loosely bound. They leave out the layer's own vibrations and the entropy of its arrangements. The products apart have no energy here, so no rise to them is counted.", "°C": [200, 300, 400], "forward": {"rev-vdW-DF2_zero_point_change_to_the_top_eV": -0.16, "rev-vdW-DF2_prefactor_over_the_top_at_300_°C_per_s": "1.9e+13", "log10_rate_constant_per_s": {"rev-vdW-DF2": [4.9, 6.4, 7.5], "r²SCAN+rVV10": [4.2, 5.9, 7.1], "optB88-vdW": [5.0, 6.6, 7.6], "RPBE": [5.3, 6.8, 7.8], "range": [1.1, 0.9, 0.7], "range_without_RPBE": [0.8, 0.7, 0.5]}}, "from_the_gas": {"about": "Of an ideal gas that is trapped at every collision, and then either leaves or takes this step, on 15 sites a nm². It assumes a free way to where the path begins, which may be a ready hole in the layer, so the real chance may be orders of magnitude lower.", "collisions_per_site_and_s_at_10_Pa": [4900.0, 4400.0, 4100.0], "log10_chance_per_collision_if_the_way_in_is_free": {"rev-vdW-DF2": [0.0, 0.0, 0.0], "r²SCAN+rVV10": [0.0, 0.0, 0.0], "optB88-vdW": [0.0, 0.0, 0.0], "RPBE": [-15.0, -13.1, -11.8], "range": [15.0, 13.1, 11.8], "range_without_RPBE": [0.0, 0.0, 0.0]}}}, "in_rev-vdW-DF2": {"apart": {"Rh(cod)(Cp)*": "C to 1 Rh (×5)"}, "along_the_path": {"before": {"eV_against_the_top_on_the_structures_mesh": -0.94, "parting_C26–H27_Å": 1.1, "bonded": "C to 1 Rh (×5)"}, "top": {"eV_against_the_top_on_the_structures_mesh": 0.0, "parting_C26–H27_Å": 1.66, "bonded": "C to 1 Rh (×2); C to 3 Rh; H to 1 Rh"}, "after": {"eV_against_the_top_on_the_structures_mesh": -0.45, "parting_C26–H27_Å": 2.6, "bonded": "C to 1 Rh (×2); C to 3 Rh; H to 3 Rh"}}, "at_the_top": {"bonds_to_the_slab_Å": {"C24–Rh(s)": [2.38], "C26–Rh(s)": [2.02, 2.43, 2.43], "H27–Rh(s)": [1.61], "C28–Rh(s)": [2.29]}, "own_bonds_Å": {"Rh1–C2": 2.15, "Rh1–C4": 2.14, "C2–C4": 1.42, "C4–C6": 1.51, "C6–C9": 1.54, "Rh1–C12": 2.18, "C9–C12": 1.52, "Rh1–C14": 2.16, "C12–C14": 1.41, "C14–C16": 1.51, "C2–C19": 1.52, "C16–C19": 1.54, "Rh1–C22": 2.24, "Rh1–C24": 2.29, "C22–C24": 1.44, "Rh1–C26": 2.42, "C24–C26": 1.48, "Rh1–C28": 2.34, "C26–C28": 1.47, "Rh1–C30": 2.22, "C22–C30": 1.42, "C28–C30": 1.45}, "bader_charge_e": 0.54, "bader_charges_e": {"Rh1": 0.49, "C2": -0.07, "C4": -0.07, "C6": 0.05, "C9": 0.05, "C12": -0.1, "C14": -0.08, "C16": 0.06, "C19": 0.06, "C22": -0.05, "C24": -0.17, "C26": -0.21, "C28": -0.14, "C30": -0.08}, "work_function_eV": {"the_layer_alone": 6.87, "with_it": 5.2}, "wavenumbers_cm-1": "671i 31 41 55 65 73 91 130 163 174 180 198 227 254 291 317 323 335 355 364 404 423 459 484 497 543 547 672 675 742 754 769 780 788 808 814 828 831 858 861 882 897 955 957 963 980 983 994 1004 1038 1056 1058 1073 1091 1145 1160 1170 1207 1215 1227 1237 1268 1283 1289 1322 1327 1330 1358 1361 1376 1415 1422 1439 1456 1465 1475 1876 2898 2906 2958 2965 2968 2987 2998 3006 3013 3036 3041 3070 3074 3118 3137 3148", "to_the_nearest_spectators_Å": ["H13–O(l) 2.36", "H13–O(l) 2.39", "H8–O(l) 2.55"], "structure_Å": "Rh1 0.00 0.00 4.02; C2 -0.68 -0.53 5.98; H3 -0.86 -1.61 5.96; C4 -1.64 0.29 5.36; H5 -2.50 -0.21 4.90; C6 -1.84 1.77 5.60; H7 -2.45 1.91 6.52; H8 -2.44 2.17 4.77; C9 -0.51 2.55 5.69; H10 -0.69 3.59 5.40; H11 -0.14 2.58 6.73; C12 0.55 1.97 4.78; H13 0.78 2.57 3.90; C14 1.52 1.03 5.16; H15 2.44 0.99 4.56; C16 1.63 0.38 6.52; H17 2.28 -0.50 6.42; H18 2.14 1.06 7.22; C19 0.27 -0.06 7.08; H20 0.42 -0.88 7.80; H21 -0.21 0.75 7.64; C22 0.76 -1.85 3.00; H23 1.39 -2.59 3.48; C24 1.23 -0.73 2.23; H25 2.25 -0.35 2.26; C26 0.07 -0.07 1.60; H27 -0.15 1.58 1.58; C28 -1.12 -0.77 2.11; H29 -2.11 -0.33 2.18; C30 -0.66 -1.84 2.97; H31 -1.32 -2.58 3.44; Rh(s) 1.44 -1.12 -0.11; Rh(s) -1.25 -1.13 -0.14; Rh(s) 0.08 1.21 0.04; O(l) -0.05 4.31 2.53; O(l) 2.76 2.58 2.55; O(l) -3.63 1.99 2.53"}}, "notes": ["In RPBE the reactant lies above the free molecule at this structure, so barriers and rates from that state mean little there."], "doubts": ["The barrier to getting through the layer from the gas has no estimate here, and may be what limits this step."], "run_times": ["a search for a fragment's layers with the learned potential PET-MAD (162 atoms): 3,281 s on 16 vCPUs (AMD EPYC).", "anneals by molecular dynamics, and relaxations with a learned potential, and not DFT (124 atoms): 139 s on one shared H100.", "relaxations with a learned potential, and not DFT (124 atoms): 2 s on one shared H100.", "rev-vdW-DF2 relaxation of a slab in our DFT code, 4 runs (124 atoms): 182 to 451 s each on 16 vCPUs (AMD EPYC, Intel Xeon).", "rev-vdW-DF2 single point on a slab in our DFT code, with a search for lower electronic states, 4 runs (124 to 155 atoms): 228 to 2,929 s each on 16 vCPUs (Intel Xeon).", "a search for a fragment's poses with the learned potential PET-MAD (131 atoms): 1,422 s on 16 vCPUs (AMD EPYC).", "a search for a step's saddles with the learned potential PET-MAD, 2 runs (131 to 155 atoms): 2,359 to 2,450 s each on 16 vCPUs (AMD EPYC).", "a search for a fragment's poses among spectators with the learned potential PET-MAD (155 atoms): 828 s on 16 vCPUs (AMD EPYC).", "rev-vdW-DF2 search for a saddle and its ends in our DFT code, with the learned potential PET-MAD choosing the steps (155 atoms): 5,470 s on 16 vCPUs (Intel Xeon).", "r²SCAN+rVV10 single point on a slab in our DFT code, with a search for lower electronic states, 2 runs (124 to 155 atoms): 736 to 824 s each on 16 vCPUs (Intel Xeon).", "optB88-vdW single point on a slab in our DFT code, with a search for lower electronic states, 2 runs (124 to 155 atoms): 193 to 306 s each on 16 vCPUs (AMD EPYC, Intel Xeon).", "RPBE single point on a slab in our DFT code, with a search for lower electronic states, 2 runs (124 to 155 atoms): 138 to 198 s each on 16 vCPUs (AMD EPYC, Intel Xeon).", "rev-vdW-DF2 force constants of an adsorbate by finite differences in our DFT code, 6 runs (155 atoms): 1,230 to 4,882 s each on 16 vCPUs (AMD EPYC, Intel Xeon)."]}